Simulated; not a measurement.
{"material": "amorphous SiO₂/largely crystalline HfO₂ with an oxide layer of Gd, at 3.6×10¹⁴ cations/cm²", "family": "thinner and thicker dipole layers between amorphous silica and largely crystalline hafnia", "design": {"dopant": "Gd", "codopant": null, "share": 50, "cations": 4}, "added_cations_1e14_per_cm2": {"Gd": 3.63}, "method": "Learned potentials made this structure. NEP89 quenched the two films, and PET-MAD relaxed them, and then, with every mass set to 25 u, melted the middle of the stack at 5000 K, held it at 3200 K for 4.5 ps, cooled it to 1400 K in 9 ps and then to 100 K, and relaxed it. r²SCAN in VASP at 420 eV (PAW, Γ point, dipole correction) then relaxed it for up to 12 steps, towards 0.12 eV/Å. Atoms tagged 0 stayed where the potentials put them, and those tagged 2 moved as one body. A threshold shift is the vacuum step of a blank, which is the same stack with a layer of HfO₂, less this stack's. The learned potential is poor for open 4f shells, so it melted Y in place of Gd, and only the DFT relaxation tells the two apart. There Gd is trivalent, with its 4f electrons held in the core, so their levels are left out of the gap. Our DFT code has no PAW file of Eu, Gd or Yb with 4f in the core, so VASP calculated these cells. The undoped ones are our DFT code's. The blank's layer has as many cations as this one. What HSE06 adds to the blank is taken from a blank with eight. No cell was tested for whether bonds still join the silica to the hafnia.", "check_against_measurements": "At this dose the method failed its check. With La, Al and Y, mean shifts from the blank were 0.165 V off, where predicting no shift gives 0.166, though the three came out in the measured order. From the stack with no layer, which wasn't the check's zero, they were 0.05 V off. The measured values were interpolated or scaled from other doses, and the other elements and quantities are unchecked at this one. Measured with Gd alone, in other stacks: about −0.35 V from a cap of unknown dose, though +0.11 V without the gate's silicon overlayer (Caraveo-Frescas et al., Applied Physics Letters, 2012).", "limits": "There is no silicon channel, gate metal or fixed charge, and the layer was put at the interface by hand. The potentials have no explicit long-range electrostatics. PET-MAD's energies favour large dipoles more than r²SCAN's do, so it probably exaggerates differences between layers. The slab's free faces can set its gap. The melt's height is fixed by an assumed volume for each oxide, which the added thickness mostly repeats.", "note": "This is one small glass. Its step scatters from glass to glass by 0.6 to 1.2 V, depending on the layer, so only the mean of many is a prediction. A state's shares are of its weight inside VASP's PAW spheres, and another division would give other shares.", "zero_of_the_shifts": "The blank only adds HfO₂ to HfO₂, which should shift nothing, yet its vacuum step lies 0.21 ± 0.05 V from that of the stack with no layer, for an unknown cause. So the zero of these shifts is unsure by about that much, and those from the blank were mostly more negative than the measured ones.", "threshold_shift_of_all_cells_V": {"mean": -0.266, "standard_error": 0.08, "cells": 127, "mean_from_the_stack_with_no_layer": -0.051}, "r2SCAN": {"vacuum_step_hafnia_less_silica_eV": -1.861, "slab_gap_eV": 4.182, "highest_filled_state_shares": {"O": 0.95, "Si": 0.01, "Hf": 0.0, "Gd": 0.04}, "lowest_empty_state_shares": {"O": 0.14, "Si": 0.0, "Hf": 0.86, "Gd": 0.0}, "threshold_shift_V": 0.506, "largest_force_left_eV_per_angstrom": 0.168, "dopants": {"Gd": {"effective_coordination_number": 5.03, "oxygen_bond_angstrom": 2.257, "share_of_its_oxygens_on_Si": 0.61, "share_of_its_oxygens_on_Hf": 0.56}}, "Si_O_Si_bridges": 41, "oxygens_on_one_Si": 14, "O_O_bonds": 0}, "structure_from_the_learned_potentials": {"cell_angstrom": [10.5, 10.5, 28.0], "elements": "O O O O O O Si Si O Si Si O Si Si O O O Si O O O O O Si O Si O O O O O O Si O O Si Si Si O Si O O O O Si O O O Si O O Si Si Si O Si O O O Si O Si O O O Si O O O Si O O O Hf O Hf O O Hf O O O O O Hf Hf O O O O O O Hf O Hf O O O O Hf O O O O O O Hf Hf Hf Hf O O Hf O O O Hf Hf O O O Hf O O O Hf Hf Hf O Hf O O O Hf Hf O O Hf O O O O O Hf O O Gd O O O Gd Gd O Gd", "tags": "0100101101011100000011111000011001011101100101010000111000100011111111112112211222121222121121121111222111121211222221222121222221211211121121111111111111", "positions_angstrom": [[6.141, 8.973, 7.475], [0.124, 9.089, 12.254], [9.391, 1.949, 9.235], [10.166, 5.298, 6.429], [0.994, 7.824, 10.104], [6.963, 2.756, 8.587], [8.328, 3.207, 9.413], [10.064, 0.062, 12.437], [1.742, 6.793, 5.657], [4.443, 10.437, 10.463], [8.683, 5.002, 7.035], [8.9, 0.367, 11.344], [7.952, 6.437, 11.778], [4.342, 2.224, 14.076], [5.403, 3.307, 6.63], [3.148, 7.397, 7.834], [1.824, 9.548, 8.158], [3.17, 6.574, 6.429], [3.683, 3.306, 8.607], [4.172, 9.455, 9.224], [5.602, 9.623, 11.224], [8.147, 5.479, 13.082], [9.368, 6.964, 11.253], [4.062, 2.928, 10.124], [6.406, 6.402, 15.119], [0.199, 6.823, 6.179], [8.494, 9.266, 6.751], [4.538, 7.1, 5.701], [6.724, 8.22, 5.18], [4.866, 1.494, 10.185], [0.755, 1.151, 12.127], [7.877, 6.436, 6.814], [0.592, 8.653, 8.745], [2.866, 1.834, 13.323], [10.077, 9.801, 9.228], [9.033, 0.429, 9.707], [0.346, 7.598, 11.604], [4.907, 9.708, 14.53], [7.638, 0.006, 8.989], [5.544, 8.167, 11.95], [5.055, 0.761, 14.026], [3.407, 5.007, 6.681], [8.854, 4.558, 8.608], [3.611, 6.266, 15.08], [5.357, 8.448, 6.118], [7.073, 5.738, 10.579], [4.016, 9.436, 6.46], [2.652, 2.656, 10.892], [8.147, 7.855, 5.969], [7.968, 3.675, 6.35], [6.979, 1.038, 6.642], [7.304, 10.127, 7.463], [2.311, 1.405, 11.846], [5.504, 5.62, 10.161], [4.771, 8.562, 13.337], [4.506, 4.257, 7.596], [0.11, 7.644, 7.581], [5.345, 5.358, 8.51], [3.468, 9.707, 15.358], [3.329, 9.028, 7.908], [9.567, 7.525, 5.201], [6.842, 2.643, 6.978], [8.036, 3.278, 10.971], [7.867, 2.112, 14.584], [3.063, 0.065, 11.343], [9.084, 1.298, 15.196], [4.863, 4.216, 10.75], [3.572, 2.663, 15.459], [4.903, 6.969, 10.955], [4.996, 6.44, 15.805], [7.067, 7.721, 12.285], [9.692, 0.278, 14.012], [10.336, 3.438, 22.818], [3.251, 9.186, 17.434], [8.948, 0.335, 16.604], [10.334, 10.128, 21.293], [5.084, 9.01, 21.006], [8.585, 2.92, 17.219], [4.986, 6.532, 18.775], [5.084, 6.288, 20.807], [5.085, 3.758, 20.997], [6.832, 3.439, 22.816], [3.373, 2.351, 18.873], [8.584, 9.013, 21.0], [5.202, 1.353, 18.749], [6.834, 4.877, 21.287], [10.337, 6.244, 22.758], [10.332, 0.995, 22.77], [7.04, 10.413, 18.934], [1.583, 9.008, 21.001], [10.317, 5.166, 18.932], [3.412, 5.07, 19.127], [1.583, 7.536, 22.39], [3.128, 10.323, 19.16], [3.408, 3.734, 17.384], [8.585, 3.763, 21.004], [5.293, 2.787, 17.289], [1.829, 5.151, 17.112], [8.427, 8.148, 17.112], [6.643, 9.137, 17.308], [5.092, 1.037, 20.809], [8.584, 6.29, 20.804], [3.331, 8.684, 22.82], [3.322, 7.664, 18.918], [10.345, 7.675, 18.678], [1.7, 7.858, 16.997], [6.916, 3.908, 17.654], [1.584, 2.289, 22.395], [8.539, 6.663, 18.685], [5.084, 7.537, 22.393], [1.657, 2.648, 17.11], [4.981, 10.373, 17.446], [10.336, 4.875, 21.287], [3.335, 6.241, 22.762], [1.589, 6.285, 20.804], [10.332, 8.685, 22.817], [3.334, 10.122, 21.292], [10.352, 8.986, 17.08], [6.833, 6.245, 22.761], [6.834, 8.686, 22.819], [8.585, 1.043, 20.809], [1.519, 1.256, 18.737], [1.586, 3.756, 21.0], [10.268, 8.066, 15.316], [3.335, 3.436, 22.817], [3.335, 4.874, 21.287], [8.583, 7.54, 22.389], [5.086, 2.291, 22.391], [3.337, 0.994, 22.762], [8.724, 1.338, 18.642], [1.58, 1.036, 20.812], [6.774, 5.17, 19.203], [6.678, 7.682, 18.834], [6.834, 10.128, 21.294], [10.431, 3.926, 17.052], [10.377, 2.279, 15.459], [8.25, 5.472, 17.106], [8.585, 2.29, 22.396], [6.965, 2.439, 19.09], [10.28, 10.39, 19.058], [6.839, 0.996, 22.769], [10.396, 2.451, 18.882], [4.924, 7.759, 16.922], [1.577, 6.474, 18.627], [10.304, 5.17, 15.465], [1.116, 6.77, 12.73], [7.325, 3.407, 12.945], [1.503, 10.45, 17.053], [6.282, 9.399, 15.345], [5.248, 3.315, 13.415], [1.462, 6.612, 14.894], [1.805, 1.297, 15.303], [5.073, 5.274, 17.063], [8.567, 6.569, 15.134]]}, "structure_after_r2SCAN": {"cell_angstrom": [10.5, 10.5, 28.0], "elements": "O O O O O O Si Si O Si Si O Si Si O O O Si O O O O O Si O Si O O O O O O Si O O Si Si Si O Si O O O O Si O O O Si O O Si Si Si O Si O O O Si O Si O O O Si O O O Si O O O Hf O Hf O O Hf O O O O O Hf Hf O O O O O O Hf O Hf O O O O Hf O O O O O O Hf Hf Hf Hf O O Hf O O O Hf Hf O O O Hf O O O Hf Hf Hf O Hf O O O Hf Hf O O Hf O O O O O Hf O O Gd O O O Gd Gd O Gd", "tags": "0100101101011100000011111000011001011101100101010000111000100011111111112112211222121222121121121111222111121211222221222121222221211211121121111111111111", "positions_angstrom": [[6.141, 8.973, 7.475], [0.091, 8.984, 12.199], [9.391, 1.949, 9.235], [10.166, 5.298, 6.429], [0.995, 7.779, 10.063], [6.963, 2.756, 8.587], [8.328, 3.206, 9.404], [10.012, -0.052, 12.371], [1.742, 6.793, 5.657], [4.43, 10.415, 10.47], [8.683, 5.002, 7.035], [8.832, 0.3, 11.322], [7.921, 6.381, 11.707], [4.229, 2.006, 14.033], [5.403, 3.307, 6.63], [3.148, 7.397, 7.834], [1.824, 9.548, 8.158], [3.17, 6.574, 6.429], [3.683, 3.306, 8.607], [4.172, 9.455, 9.224], [5.568, 9.593, 11.257], [8.142, 5.396, 12.982], [9.304, 6.937, 11.131], [4.023, 2.907, 10.127], [6.193, 6.028, 14.925], [0.199, 6.823, 6.179], [8.494, 9.266, 6.751], [4.538, 7.1, 5.701], [6.724, 8.22, 5.18], [4.843, 1.482, 10.223], [0.681, 1.054, 12.044], [7.877, 6.436, 6.814], [0.592, 8.653, 8.745], [2.781, 1.689, 13.24], [10.077, 9.801, 9.228], [9.027, 0.426, 9.695], [0.293, 7.504, 11.52], [4.778, 9.473, 14.486], [7.638, 0.006, 8.989], [5.501, 8.095, 11.903], [4.913, 0.533, 14.014], [3.407, 5.007, 6.681], [8.854, 4.558, 8.608], [3.416, 5.97, 14.952], [5.357, 8.448, 6.118], [7.036, 5.676, 10.536], [4.016, 9.436, 6.46], [2.584, 2.611, 10.84], [8.147, 7.855, 5.969], [7.968, 3.675, 6.35], [6.979, 1.038, 6.642], [7.304, 10.127, 7.463], [2.23, 1.334, 11.754], [5.468, 5.581, 10.145], [4.658, 8.381, 13.263], [4.506, 4.257, 7.596], [0.11, 7.644, 7.581], [5.345, 5.358, 8.51], [3.329, 9.42, 15.288], [3.329, 9.028, 7.908], [9.567, 7.525, 5.201], [6.842, 2.643, 6.978], [8.032, 3.252, 10.959], [7.731, 1.893, 14.502], [2.996, 0.005, 11.259], [8.954, 1.096, 15.124], [4.825, 4.189, 10.763], [3.413, 2.391, 15.402], [4.868, 6.934, 10.892], [4.808, 6.09, 15.663], [7.022, 7.642, 12.253], [9.673, 0.134, 13.954], [10.152, 3.038, 22.658], [3.064, 8.819, 17.312], [8.842, 0.101, 16.495], [10.15, 9.729, 21.133], [4.901, 8.61, 20.846], [8.449, 2.642, 17.133], [4.805, 6.147, 18.633], [4.9, 5.888, 20.646], [4.901, 3.359, 20.836], [6.649, 3.039, 22.656], [3.229, 1.94, 18.747], [8.4, 8.614, 20.84], [5.089, 1.026, 18.627], [6.65, 4.477, 21.126], [10.153, 5.845, 22.598], [10.148, 0.595, 22.61], [6.876, 10.074, 18.813], [1.4, 8.609, 20.841], [10.123, 4.809, 18.799], [3.26, 4.68, 19.004], [1.4, 7.136, 22.23], [2.867, 9.897, 19.03], [3.248, 3.363, 17.294], [8.401, 3.364, 20.844], [5.143, 2.444, 17.182], [1.668, 4.783, 17.015], [8.254, 7.882, 17.053], [6.437, 8.775, 17.25], [4.908, 0.638, 20.649], [8.4, 5.891, 20.644], [3.148, 8.285, 22.66], [3.149, 7.268, 18.773], [10.167, 7.302, 18.551], [1.504, 7.52, 16.903], [6.757, 3.579, 17.515], [1.4, 1.89, 22.235], [8.349, 6.333, 18.566], [4.9, 7.138, 22.233], [1.513, 2.287, 17.018], [4.788, 9.994, 17.417], [10.153, 4.475, 21.127], [3.151, 5.842, 22.602], [1.405, 5.886, 20.644], [10.149, 8.286, 22.657], [3.15, 9.723, 21.132], [10.191, 8.682, 17.002], [6.65, 5.845, 22.601], [6.651, 8.287, 22.659], [8.402, 0.643, 20.649], [1.37, 0.883, 18.599], [1.402, 3.356, 20.84], [10.096, 7.856, 15.21], [3.152, 3.036, 22.657], [3.152, 4.475, 21.127], [8.4, 7.141, 22.228], [4.902, 1.891, 22.231], [3.153, 0.594, 22.601], [8.577, 1.02, 18.516], [1.397, 0.636, 20.652], [6.575, 4.794, 19.073], [6.477, 7.316, 18.739], [6.651, 9.729, 21.134], [10.314, 3.594, 16.941], [10.233, 2.096, 15.383], [7.966, 5.213, 16.988], [8.401, 1.891, 22.235], [6.826, 2.098, 18.951], [10.098, 10.018, 18.912], [6.655, 0.596, 22.609], [10.249, 2.077, 18.768], [4.762, 7.399, 16.794], [1.389, 6.121, 18.496], [10.094, 4.921, 15.437], [1.015, 6.599, 12.609], [7.232, 3.316, 12.905], [1.338, 10.108, 16.914], [6.143, 9.122, 15.302], [5.14, 3.104, 13.391], [1.273, 6.319, 14.764], [1.626, 0.985, 15.138], [4.88, 4.919, 16.914], [8.368, 6.371, 15.058]]}, "run_times": ["melt and quench of 2 cells with the learned potential PET-MAD, 64 runs (154 atoms): 1,945 to 4,539 s each on 4 vCPUs (AMD EPYC, Intel Xeon).", "r²SCAN relaxation in VASP, 128 runs (154 atoms): 628 to 22,147 s each on 16 vCPUs (AMD EPYC, Intel Xeon).", "HSE06 single point in VASP, 4 runs (154 atoms): 990 to 1,889 s each on 16 vCPUs (AMD EPYC)."]}